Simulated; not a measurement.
{"material": "amorphous SiO₂/largely crystalline HfO₂ with an oxide layer of 50% C and 50% Ta", "family": "dipole layers between amorphous silica and largely crystalline hafnia", "design": {"dopant": "Ta", "codopant": "C", "share": 50}, "added_cations_1e14_per_cm2": {"C": 3.63, "Ta": 3.63}, "method": "Learned potentials made this structure. NEP89 quenched the two films, and PET-MAD relaxed them, and then, with every mass set to 25 u, melted the middle of the stack at 5000 K, held it at 3200 K for 4.5 ps, cooled it to 1400 K in 9 ps and then to 100 K, and relaxed it. r²SCAN at 500 eV (PAW, Γ point, dipole correction) then relaxed it for up to 12 steps, towards 0.12 eV/Å. Atoms tagged 0 stayed where the potentials put them, and those tagged 2 moved as one body. The undoped stacks' and crystalline oxides' values were calculated beforehand in the DFT code, with the same PAW files. A threshold shift is the vacuum step of a blank, which is the same stack with a layer of HfO₂, less this stack's. In trials with C alone, no chain of bonds joined the silica to the hafnia in 12 of 16 cells. The shift of such a cell is that of two separate faces with the oxide between them, and not of a bonded gate stack. About half of the carbon was free CO₂.", "check_against_measurements": "This method missed its check: for six elements, differences between mean shifts were 0.32 V off, where 0.25 was allowed and predicting no change gives 0.44. That supports a large change's direction, and not its size. The other quantities are unchecked.", "limits": "There is no silicon channel, gate metal or fixed charge, and the layer was put at the interface by hand. The potentials have no explicit long-range electrostatics. PET-MAD's energies favour large dipoles more than r²SCAN's do, so it probably exaggerates differences between layers. The slab's free faces can set its gap. The melt's height is fixed by an assumed volume for each oxide, which the added thickness mostly repeats.", "note": "This is one small glass. Its step scatters from glass to glass by 0.6 to 1.2 V, depending on the layer, so only the mean of many is a prediction. A state's shares are as the DFT code divides it among the atoms, and another division would give other shares.", "zero_of_the_shifts": "The blank only adds HfO₂ to HfO₂, which should shift nothing, yet its vacuum step lies 0.26 ± 0.05 V from that of the stack with no layer, for an unknown cause. So the zero of these shifts is unsure by about that much, and those from the blank were mostly more negative than the measured ones.", "threshold_shift_of_all_cells_V": {"mean": -0.28, "standard_error": 0.088, "cells": 122, "mean_from_the_stack_with_no_layer": -0.017}, "r2SCAN": {"vacuum_step_hafnia_less_silica_eV": -2.157, "slab_gap_eV": 2.036, "highest_filled_state_shares": {"O": 0.92, "Si": 0.06, "Hf": 0.0, "Ta": 0.01, "C": 0.0}, "lowest_empty_state_shares": {"O": 0.36, "Si": 0.0, "Hf": 0.18, "Ta": 0.46, "C": 0.0}, "threshold_shift_V": 1.241, "largest_force_left_eV_per_angstrom": 0.569, "dopants": {"C": {"effective_coordination_number": 1.99, "oxygen_bond_angstrom": 1.162, "share_of_its_oxygens_on_Si": 0.0, "share_of_its_oxygens_on_Hf": 0.25}, "Ta": {"effective_coordination_number": 4.91, "oxygen_bond_angstrom": 1.928, "share_of_its_oxygens_on_Si": 0.28, "share_of_its_oxygens_on_Hf": 0.61}}, "Si_O_Si_bridges": 45, "oxygens_on_one_Si": 6, "O_O_bonds": 0}, "structure_from_the_learned_potentials": {"cell_angstrom": [10.5, 10.5, 31.0], "elements": "O O O O O O O O O O Si O O Si O Si O Si Si Si O O Si O Si Si O O O O O O O O O Si Si Si Si O O O O Si Si Si Si O O O O O O Si O Si Si Si O Si Si O O O Si O O O O O O O O O Hf O O Hf O O O O Hf Hf O Hf Hf O O O O O O O Hf Hf Hf O O O Hf O O O O Hf O O O O O Hf Hf O O O O Hf O O O Hf Hf O O Hf Hf O O O Hf O Hf O O Hf Hf O Hf O Hf O O O O Ta O O O C Ta O O O C O O O O O C O O O O O C Ta O Ta", "tags": "11111101011001100110110011000111111010000000110010101101010001010100000021221212222211112112111112211221111222121222221121212211222221111121221111111111111111111111111111", "positions_angstrom": [[3.839, 4.406, 13.487], [5.358, 6.79, 13.284], [9.23, 9.638, 11.234], [0.694, 0.799, 10.804], [9.472, 5.527, 14.485], [10.159, 7.795, 13.015], [4.453, 9.65, 7.229], [9.664, 1.961, 13.463], [8.537, 1.467, 6.781], [1.202, 5.719, 13.631], [4.881, 5.382, 12.591], [7.376, 3.233, 5.468], [0.946, 4.693, 7.47], [4.98, 3.201, 13.63], [5.739, 0.188, 11.064], [6.876, 3.673, 9.391], [5.668, 2.308, 6.993], [5.73, 0.527, 12.632], [0.658, 2.457, 10.671], [7.638, 4.477, 6.509], [7.582, 4.691, 10.42], [6.977, 2.114, 9.852], [7.037, 1.801, 6.253], [3.736, 7.984, 9.288], [0.847, 1.908, 13.458], [10.204, 10.231, 10.065], [4.227, 7.091, 6.882], [0.634, 2.072, 7.061], [2.06, 8.692, 7.363], [8.981, 9.938, 13.89], [2.647, 8.56, 12.561], [4.409, 5.812, 11.073], [7.164, 1.143, 13.073], [9.796, 3.351, 10.416], [9.706, 5.639, 11.699], [10.15, 5.696, 7.493], [9.022, 8.878, 12.666], [1.544, 3.213, 7.799], [5.978, 0.838, 9.64], [6.539, 0.26, 5.876], [0.088, 8.867, 9.195], [5.784, 6.479, 8.858], [7.687, 3.846, 8.007], [4.573, 2.698, 8.118], [6.004, 8.129, 12.597], [4.85, 7.05, 10.067], [0.469, 8.68, 7.613], [9.09, 5.178, 6.368], [5.667, 8.052, 11.02], [5.279, 3.87, 9.033], [5.486, 9.539, 13.272], [10.352, 9.984, 6.837], [1.228, 2.832, 12.134], [8.515, 0.974, 13.94], [9.738, 0.863, 8.968], [10.202, 6.182, 13.143], [5.798, 6.813, 7.251], [9.211, 4.869, 10.369], [4.536, 1.378, 9.074], [9.944, 0.983, 7.367], [3.575, 8.362, 7.699], [7.613, 8.083, 12.702], [6.461, 5.6, 6.422], [2.501, 2.397, 18.284], [6.073, 9.755, 7.092], [4.69, 1.732, 12.985], [9.519, 5.755, 8.986], [6.605, 8.215, 6.94], [3.15, 3.108, 7.458], [6.627, 10.364, 8.508], [1.504, 2.949, 9.386], [10.481, 7.232, 7.096], [4.681, 1.474, 23.715], [1.284, 7.827, 19.904], [1.179, 8.195, 25.105], [1.176, 9.449, 23.522], [10.088, 4.146, 16.908], [6.428, 5.61, 24.004], [4.742, 0.086, 19.84], [1.181, 6.723, 23.717], [6.427, 4.235, 25.475], [8.175, 9.451, 23.522], [9.928, 5.612, 24.004], [4.68, 2.943, 25.106], [6.412, 8.089, 21.653], [1.05, 3.938, 21.4], [9.795, 1.304, 20.242], [10.021, 8.147, 21.656], [8.178, 6.726, 23.714], [9.854, 2.728, 21.821], [1.974, 5.012, 16.491], [1.182, 4.197, 23.525], [4.855, 2.528, 19.879], [6.504, 5.312, 21.747], [3.018, 6.673, 20.25], [1.257, 9.307, 21.399], [3.061, 1.356, 19.911], [2.93, 1.796, 25.532], [2.928, 4.236, 25.483], [0.312, 3.0, 19.636], [8.147, 3.835, 21.456], [9.924, 1.797, 25.532], [2.93, 7.047, 25.532], [4.65, 5.314, 19.915], [8.379, 4.968, 19.735], [6.366, 6.646, 20.107], [1.453, 5.233, 19.717], [6.428, 9.487, 25.48], [8.179, 1.478, 23.706], [4.679, 6.725, 23.713], [2.985, 0.117, 21.817], [9.926, 0.361, 24.005], [4.643, 3.95, 21.368], [6.427, 7.044, 25.531], [9.928, 7.046, 25.53], [4.685, 9.45, 23.52], [4.676, 4.198, 23.524], [2.928, 0.361, 24.004], [9.867, 6.443, 18.139], [9.99, 5.358, 21.754], [1.178, 1.473, 23.722], [4.692, 9.236, 21.4], [4.68, 8.195, 25.104], [9.92, 0.092, 21.868], [2.929, 9.488, 25.473], [8.178, 2.945, 25.101], [1.302, 3.942, 18.106], [6.38, 0.157, 21.804], [8.179, 4.203, 23.519], [6.433, 1.794, 25.529], [8.178, 8.195, 25.106], [9.927, 4.238, 25.476], [6.431, 0.358, 24.004], [2.779, 2.833, 21.279], [2.382, 8.451, 14.862], [10.076, 6.732, 20.169], [8.195, 9.118, 21.431], [8.032, 1.302, 15.499], [1.178, 2.946, 25.109], [2.983, 8.087, 21.703], [2.929, 5.608, 24.009], [9.924, 9.488, 25.477], [1.183, 0.316, 19.956], [2.9, 5.335, 21.862], [8.044, 2.428, 19.903], [8.446, 5.277, 17.89], [6.409, 2.744, 21.68], [7.472, 3.804, 16.964], [1.487, 0.525, 13.715], [3.799, 6.751, 16.996], [6.404, 1.339, 20.177], [8.646, 8.662, 16.712], [1.123, 3.002, 14.703], [6.378, 1.393, 18.031], [0.275, 0.23, 17.344], [6.942, 6.333, 18.046], [6.022, 4.158, 12.753], [4.719, 7.817, 19.857], [8.093, 10.496, 19.95], [9.937, 0.87, 17.866], [2.488, 8.553, 13.711], [1.098, 10.124, 16.835], [3.107, 6.97, 17.916], [8.229, 7.589, 20.041], [4.498, 6.549, 16.113], [6.416, 9.163, 16.333], [7.53, 8.905, 16.522], [0.662, 4.698, 15.198], [5.424, 2.825, 15.187], [6.728, 2.242, 16.447]]}, "structure_after_r2SCAN": {"cell_angstrom": [10.5, 10.5, 31.0], "elements": "O O O O O O O O O O Si O O Si O Si O Si Si Si O O Si O Si Si O O O O O O O O O Si Si Si Si O O O O Si Si Si Si O O O O O O Si O Si Si Si O Si Si O O O Si O O O O O O O O O Hf O O Hf O O O O Hf Hf O Hf Hf O O O O O O O Hf Hf Hf O O O Hf O O O O Hf O O O O O Hf Hf O O O O Hf O O O Hf Hf O O Hf Hf O O O Hf O Hf O O Hf Hf O Hf O Hf O O O O Ta O O O C Ta O O O C O O O O O C O O O O O C Ta O Ta", "tags": "11111101011001100110110011000111111010000000110010101101010001010100000021221212222211112112111112211221111222121222221121212211222221111121221111111111111111111111111111", "positions_angstrom": [[3.882, 4.473, 13.474], [5.402, 6.821, 13.216], [9.114, 9.748, 11.153], [0.693, 0.792, 10.814], [9.902, 5.934, 14.481], [10.281, 8.016, 12.79], [4.453, 9.65, 7.229], [9.813, 2.051, 13.159], [8.537, 1.467, 6.781], [1.405, 5.916, 13.128], [4.874, 5.442, 12.514], [7.376, 3.233, 5.468], [0.946, 4.693, 7.47], [5.073, 3.303, 13.579], [5.711, 0.231, 11.082], [6.876, 3.673, 9.391], [5.668, 2.308, 6.993], [5.792, 0.579, 12.644], [0.705, 2.458, 10.685], [7.638, 4.477, 6.509], [7.597, 4.682, 10.414], [6.982, 2.112, 9.848], [7.037, 1.801, 6.253], [3.736, 7.984, 9.288], [0.982, 2.027, 13.421], [10.198, 10.246, 10.048], [4.227, 7.091, 6.882], [0.634, 2.072, 7.061], [2.06, 8.692, 7.363], [9.027, 10.071, 13.814], [2.729, 8.999, 12.404], [4.344, 5.884, 11.041], [7.243, 1.233, 12.977], [9.854, 3.398, 10.511], [9.626, 5.752, 11.681], [10.15, 5.696, 7.493], [9.029, 9.004, 12.594], [1.544, 3.213, 7.799], [5.978, 0.838, 9.64], [6.539, 0.26, 5.876], [0.088, 8.867, 9.195], [5.784, 6.479, 8.858], [7.687, 3.846, 8.007], [4.573, 2.698, 8.118], [6.07, 8.169, 12.569], [4.866, 7.089, 10.049], [0.469, 8.68, 7.613], [9.09, 5.178, 6.368], [5.73, 8.076, 10.991], [5.279, 3.87, 9.033], [5.588, 9.579, 13.278], [10.352, 9.984, 6.837], [1.471, 2.821, 12.056], [8.658, 1.139, 13.754], [9.738, 0.863, 8.968], [10.35, 6.417, 12.952], [5.798, 6.813, 7.251], [9.216, 4.888, 10.374], [4.536, 1.378, 9.074], [9.944, 0.983, 7.367], [3.575, 8.362, 7.699], [7.68, 8.117, 12.713], [6.461, 5.6, 6.422], [3.301, 3.138, 17.864], [6.073, 9.755, 7.092], [4.771, 1.776, 13.106], [9.519, 5.755, 8.986], [6.605, 8.215, 6.94], [3.15, 3.108, 7.458], [6.627, 10.364, 8.508], [1.504, 2.949, 9.386], [10.481, 7.232, 7.096], [5.356, 2.346, 23.276], [1.923, 8.642, 19.452], [1.854, 9.067, 24.666], [1.851, 10.321, 23.083], [10.821, 4.807, 16.728], [7.103, 6.483, 23.565], [5.4, 0.941, 19.451], [1.856, 7.596, 23.278], [7.102, 5.108, 25.036], [8.85, 10.323, 23.083], [10.603, 6.484, 23.566], [5.356, 3.816, 24.667], [7.034, 8.952, 21.193], [1.736, 4.79, 20.982], [10.494, 2.131, 19.822], [10.661, 8.966, 21.166], [8.853, 7.598, 23.276], [10.539, 3.585, 21.39], [2.668, 5.45, 15.94], [1.857, 5.07, 23.086], [5.529, 3.38, 19.516], [7.211, 6.173, 21.228], [3.634, 7.522, 19.825], [1.893, 10.112, 20.963], [3.734, 2.188, 19.54], [3.605, 2.668, 25.093], [3.603, 5.109, 25.044], [1.169, 3.71, 19.272], [8.877, 4.722, 20.993], [10.599, 2.669, 25.093], [3.606, 7.919, 25.094], [5.258, 6.159, 19.482], [9.397, 5.702, 19.208], [6.946, 7.506, 19.628], [2.105, 6.049, 19.279], [7.103, 10.359, 25.041], [8.854, 2.351, 23.267], [5.354, 7.598, 23.274], [3.645, 0.966, 21.41], [10.601, 1.233, 23.566], [5.324, 4.808, 20.945], [7.102, 7.917, 25.093], [10.604, 7.919, 25.092], [5.36, 10.322, 23.081], [5.351, 5.071, 23.085], [3.603, 1.233, 23.566], [10.435, 7.356, 17.561], [10.661, 6.222, 21.334], [1.853, 2.346, 23.283], [5.328, 10.086, 20.967], [5.355, 9.067, 24.665], [10.596, 0.928, 21.444], [3.604, 10.36, 25.035], [8.854, 3.817, 24.662], [2.11, 4.674, 17.734], [7.046, 1.01, 21.403], [8.854, 5.075, 23.08], [7.108, 2.666, 25.09], [8.853, 9.068, 24.667], [10.602, 5.111, 25.037], [7.106, 1.231, 23.565], [3.48, 3.7, 20.904], [2.461, 8.533, 14.662], [10.688, 7.539, 19.641], [8.846, 9.931, 20.991], [8.346, 1.716, 15.264], [1.854, 3.819, 24.67], [3.624, 8.934, 21.279], [3.604, 6.481, 23.57], [10.599, 10.36, 25.038], [1.865, 1.096, 19.548], [3.555, 6.203, 21.438], [8.748, 3.274, 19.502], [9.173, 6.026, 17.362], [7.123, 3.623, 21.285], [8.144, 4.541, 16.412], [1.553, 0.704, 13.951], [4.404, 7.522, 16.629], [7.095, 2.21, 19.824], [9.043, 9.735, 16.844], [1.181, 3.269, 14.549], [7.031, 2.196, 17.774], [1.007, 0.852, 17.066], [7.579, 6.943, 17.733], [6.008, 4.217, 12.56], [5.307, 8.681, 19.381], [8.77, 11.329, 19.549], [10.707, 1.652, 17.418], [2.567, 8.824, 13.54], [1.782, 10.562, 16.759], [3.585, 7.639, 17.466], [8.842, 8.378, 19.611], [5.218, 7.407, 15.833], [6.754, 9.877, 16.468], [7.902, 9.805, 16.655], [1.199, 5.059, 14.848], [5.735, 3.198, 15.084], [7.277, 2.957, 16.153]]}, "run_times": ["melt and quench of 2 cells with the learned potential PET-MAD, 64 runs (170 atoms): 2,721 to 7,234 s each on 4 vCPUs (AMD EPYC, Intel Xeon).", "r²SCAN relaxation, 125 runs (170 atoms): 143 to 1,451 s each on 16 vCPUs (AMD EPYC, Intel Xeon).", "HSE06 single point, 4 runs (170 atoms): 526 to 774 s each on 16 vCPUs (AMD EPYC, Intel Xeon)."]}